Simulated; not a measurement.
{"formula": "LaNi2SbP", "space_group": "P4/nmm", "property": "optical response and colour of a metal", "method": {"name": "r²SCAN", "program": "dft", "known_error": "In our tests on 21 metals, its reflectance near 633 nm missed the measured one by 4 percentage points in the median, but by 19 to 28 in copper, TiN and AuAl₂, and in an earlier test by 38 in VN."}, "notes": ["The spectrum is that of independent particles, without local fields or spin–orbit coupling. The free electrons' damping isn't calculated, but taken as 0.1 eV. The transitions between bands are smeared by 0.1 eV, and their lifetimes, which would smooth peaks and dips, are left out.", "A reflectance is a flat surface's at normal incidence, and the colour is that of its mirror reflection in daylight. They and ε are means over polarisations. The film is free-standing and has that mean ε, and the sunlight is AM1.5G. The sphere is far smaller than the wavelength, and a value for a range is a mean over photon energy.", "r²SCAN misplaces the f levels of La, so the transitions from or to them are unreliable.", "The lowest plasmon is taken as the first energy at which ε₁ rises through zero with an ε₂ under 2, or under 5 if that zero is sharp. The strongest peak of energy loss can lie far higher. Over 8 eV ε₁ often grazes zero, so the plasmon can be many eV wide, and another zero could have counted. Its energy hasn't been tested against measurement."], "values": {"unscreened_plasma_energy_of_free_electrons_eV": 3.44, "least_unscreened_plasma_energy_over_polarisations_eV": 2.34, "polarisation_of_plasmon_and_onset": "across c", "lowest_plasmon_eV": 16.0, "interband_onset_eV": null, "reflectance_percent": {"450 nm": 44, "550 nm": 47, "633 nm": 49, "650 nm": 49}, "permittivity_at_633_nm": {"ε1": 1.6, "ε2": 16}, "interband_ε2": {"0.5 eV": 41, "0.75 eV": 51, "1 eV": 31, "1.25 eV": 18, "1.5 eV": 18, "2 eV": 16, "3 eV": 9.9, "5 eV": 9.0}, "colour_CIELAB": {"L*": 74, "a*": 0, "b*": 3, "C*": 3}, "sunlight_absorbed_by_an_opaque_piece_percent": 47, "daylight_through_a_10_nm_film_percent": 30, "width_of_hyperbolic_range_eV": 0.0, "absorption_of_a_small_sphere_in_water_um2_per_um3": {"400 to 700 nm": 18, "700 to 1350 nm": 6.8}, "mean_interband_ε2_from_800_to_2500_nm": 31}, "structure": {"origin_choice": 2, "cell": {"a": 4.309, "c": 9.664}, "sites": [["La", "2c", 0.25, 0.25, 0.2698], ["Ni", "2a", 0.75, 0.25, 0], ["Ni", "2c", 0.25, 0.25, 0.5904], ["Sb", "2c", 0.25, 0.25, 0.8642], ["P", "2b", 0.75, 0.25, 0.5]], "relaxed_in": "r²SCAN", "starting_structure": "a calculated one, made by putting other elements into a structure from the Materials Project or the Crystallography Open Database and relaxing it with the learned potential PET-OMat"}, "ground_state": {"method": "r²SCAN", "program": "dft", "energy_above_hull_meV_per_atom": 53, "magnetic_order": "none"}, "notes_on_the_results": {"notes": ["The free electrons' plasma energy is 3.44 eV (3.9 across c and 2.3 along c). The plasmon is given for light polarised across c, where the crystal conducts best. That polarisation's ε₁ first rises through zero at 1.40 eV, but with an ε₂ of 18 that is too damped to count as a plasmon. The lowest zero that is sharp, or has little loss, is the plasmon at 16.00 eV.", "For light polarised across c, the ε₂ of the transitions between bands is already over 1 at 0.3 eV, the lowest energy that is looked at, so no onset is given. A clear window, in which it stays under 1 just above the plasmon, is looked for only where the plasmon lies under 5 eV.", "At 633 nm, depending on the polarisation, it reflects 50% across c and 47% along c, a contrast of 4 points by the unrounded values.", "The absorption of a small sphere of it in water has no strong, clear peak between 0.5 and 5 eV, but rises to 50 μm² per μm³ by 5 eV. The sphere's plasmon needs ε₁ near −3.5 and a small ε₂.", "From 5.15 eV to 5.79 eV, ε₁ is negative for one polarisation and positive for another, and that is the widest of several such stretches. But to count as hyperbolic it has to be larger in size than ε₂ in both, and no such range is 0.05 eV wide. Within that stretch it comes nearest at 5.36 eV, where ε is −0.54 + 9.1i across c and 1.6 + 6.8i along c."]}, "run_times": {"this_property": ["r²SCAN single point with independent-particle optics (10 atoms, 300 k-points, 75-point k-mesh for the optics, 165 bands, k·p interpolation between the k-points): 1.7 min on 4 vCPUs (AMD EPYC)."]}}